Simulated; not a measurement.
{"formula": "MnAlF5", "space_group": "Immm", "property": "band gap", "method": {"name": "HSE06, without phonons or spin–orbit coupling", "program": "dft"}, "notes": ["Whether the gap is direct is judged in the zone of the magnetic cell, which is twice as large as the crystal's primitive cell and folds its bands.", "Excitations within a partly filled d shell can absorb light far below this gap.", "The remaining notes are on the crystal's structure and ground state.", "r²SCAN+U can choose the wrong magnetic order, or give one to a crystal that really has none."], "structure": {"cell": {"a": 3.593, "b": 6.26, "c": 7.597}, "sites": [["Mn", "2a", 0, 0, 0], ["Al", "2c", 0.5, 0.5, 0], ["F", "2d", 0.5, 0, 0.5], ["F", "4h", 0, 0.2909, 0.5], ["F", "4i", 0, 0, 0.266]], "relaxed_in": "r²SCAN+U (U = 1.7 eV on Mn)", "starting_structure": "a calculated one from the Alexandria database"}, "values": {"band_gap_eV": 6.03, "gap_type": "direct", "least_direct_gap_eV": 6.03, "sizes_of_the_largest_moments_within_atomic_spheres_μB": {"Mn": 4.19}}, "measured": ["Measured on MnAlF5 (phase not stated): ordered moment 4.05 μB (for Mn, 1.2 K)."], "ground_state": {"method": "r²SCAN+U", "program": "dft", "energy_above_hull_meV_per_atom": 14, "band_gap_eV": 4.85, "magnetic_order": "antiferromagnetic"}, "notes_on_the_results": {"on_the_method": {"known_error": "We have no test on such salts of divalent manganese, and in our tests on ten ionic halides without moments, to which it gave 4 to 6 eV, HSE06 was 1.1 to 2.6 eV narrower than the measured band gap."}}, "run_times": {"this_property": ["HSE06 single point with band energies (14 atoms, 45 k-points, bands at 5 k-points, spin-polarised): 19 s on 16 vCPUs (AMD EPYC)."]}}